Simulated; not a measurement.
{"formula": "La2Rh3Cu", "space_group": "R-3m", "property": "optical response and colour of a metal", "method": {"name": "r²SCAN", "program": "dft", "known_error": "In our tests on 21 metals, its reflectance near 633 nm missed the measured one by 4 percentage points in the median, but by 19 to 28 in copper, TiN and AuAl₂, and in an earlier test by 38 in VN."}, "notes": ["The spectrum is that of independent particles, without local fields or spin–orbit coupling. The free electrons' damping isn't calculated, but taken as 0.1 eV. The transitions between bands are smeared by 0.1 eV, and their lifetimes, which would smooth peaks and dips, are left out.", "A reflectance is a flat surface's at normal incidence, and the colour is that of its mirror reflection in daylight. They and ε are means over polarisations. The film is free-standing and has that mean ε, and the sunlight is AM1.5G. The sphere is far smaller than the wavelength, and a value for a range is a mean over photon energy. The dip is the lowest clear local minimum from 390 to 750 nm, and its place is only rough.", "r²SCAN misplaces the f levels of La, so the transitions from or to them are unreliable.", "The lowest plasmon is taken as the first energy at which ε₁ rises through zero with an ε₂ under 2, or under 5 if that zero is sharp. The strongest peak of energy loss can lie far higher. Over 8 eV ε₁ often grazes zero, so the plasmon can be many eV wide, and another zero could have counted. Its energy hasn't been tested against measurement."], "values": {"unscreened_plasma_energy_of_free_electrons_eV": 3.68, "polarisation_of_plasmon_and_onset": "none, as they are those of the mean ε", "lowest_plasmon_eV": 10.74, "interband_onset_eV": null, "reflectance_percent": {"450 nm": 51, "550 nm": 54, "633 nm": 61, "650 nm": 61}, "permittivity_at_633_nm": {"ε1": -3.0, "ε2": 27}, "dip_in_reflectance": {"wavelength_nm": 440, "reflectance_percent": 50}, "interband_ε2": {"0.5 eV": 43, "0.75 eV": 45, "1 eV": 35, "1.25 eV": 37, "1.5 eV": 36, "2 eV": 25, "3 eV": 19, "5 eV": 9.2}, "plasmonic_quality_−ε1/ε2_at_633_nm": 0.11, "colour_CIELAB": {"L*": 79, "a*": 2, "b*": 4, "C*": 5}, "sunlight_absorbed_by_an_opaque_piece_percent": 41, "daylight_through_a_10_nm_film_percent": 21, "width_of_hyperbolic_range_eV": 0.0, "absorption_of_a_small_sphere_in_water_um2_per_um3": {"400 to 700 nm": 12, "700 to 1350 nm": 3.6}, "mean_interband_ε2_from_800_to_2500_nm": 38}, "structure": {"cell": {"a": 5.555, "c": 12.363}, "sites": [["La", "6c", 0, 0, 0.3701], ["Rh", "9d", 0.5, 0, 0.5], ["Cu", "3a", 0, 0, 0]], "relaxed_in": "r²SCAN", "starting_structure": "a guess, made by putting other elements into another crystal's structure, and relaxing or resizing it with learned potentials"}, "ground_state": {"method": "r²SCAN", "program": "dft", "energy_above_hull_meV_per_atom": 11, "magnetic_order": "none"}, "notes_on_the_results": {"notes": ["The mean ε₁ first rises through zero at 0.56 eV, but with an ε₂ of 49 that is too damped to count as a plasmon. The lowest zero that is sharp, or has little loss, is the plasmon at 10.74 eV.", "The mean ε₂ of the transitions between bands is already over 1 at 0.3 eV, the lowest energy that is looked at, so no onset is given. A clear window, in which it stays under 1 just above the plasmon, is looked for only where the plasmon lies under 5 eV.", "At 633 nm, by axis, ε is −4.9 + 24i across c and 0.61 + 31i along c.", "The absorption of a small sphere of it in water has no strong, clear peak between 0.5 and 5 eV, but rises to 57 μm² per μm³ by 5 eV. The sphere's plasmon needs ε₁ near −3.5 and a small ε₂.", "From 2.06 eV to 2.58 eV, ε₁ is negative for one polarisation and positive for another, and that is the widest of several such stretches. But to count as hyperbolic it has to be larger in size than ε₂ in both, and no such range is 0.05 eV wide. Within that stretch it comes nearest at 2.20 eV, where ε is −2.2 + 19i across c and 2.6 + 23i along c."]}, "run_times": {"this_property": ["r²SCAN single point with independent-particle optics (6 atoms, 676 k-points, 338-point k-mesh for the optics, 119 bands, k·p interpolation between the k-points): 55 s on 4 vCPUs (AMD EPYC)."]}}